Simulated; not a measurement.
{"formula": "Ta2NbMn3", "space_group": "P4/mmm", "property": "plasma frequency and Fermi velocity", "method": {"name": "r²SCAN", "program": "The DFT code and BoltzTraP2 26.3.1", "known_error": "In our tests on 28 metals, its plasma frequencies missed the measured ones by 13% in the median and were mostly too high, most of all in the magnets Fe and FeSn, at 1.7 and 2.6 times the measured."}, "notes": ["BoltzTraP2 interpolated the bands from 216 irreducible k-points. The sums over the Fermi surface are at 300 K, without spin–orbit coupling. The plasma frequency is Drude's, unscreened. All electrons are taken to have one mean free path λ, which isn't calculated. Correlations that make electrons heavier are left out."], "structure": {"cell": {"a": 3.046, "c": 9.148}, "sites": [["Ta", "2g", 0, 0, 0.3335], ["Nb", "1a", 0, 0, 0], ["Mn", "1d", 0.5, 0.5, 0.5], ["Mn", "2h", 0.5, 0.5, 0.1671]], "relaxed_in": "r²SCAN", "starting_structure": "a calculated one from the Alexandria database"}, "values": {"plasma_frequency_eV": 4.54, "rms_fermi_velocity_1e5_m_per_s": 6.7, "resistivity_times_mean_free_path_1e-16_ohm_m2": 16.4, "lowest_plasma_frequency_eV": 4.48, "highest_plasma_frequency_eV": 4.64, "resistivity_times_mean_free_path_along_best_axis_1e-16_ohm_m2": 15.4, "resistivity_times_mean_free_path_along_worst_axis_1e-16_ohm_m2": 16.9}, "ground_state": {"method": "r²SCAN", "program": "dft", "energy_above_hull_meV_per_atom": 17, "magnetic_order": "none"}, "notes_on_the_results": {"notes": ["The plasma frequency is 4.48 eV in the ab plane and 4.64 along c, with a root mean square of 4.54. On their own k-mesh, these sums have 0.25 states per eV and atom at the Fermi level.", "The resistivity times λ is 16.9 × 10⁻¹⁶ Ω m² in the ab plane and 15.4 along c, with a harmonic mean of 16.4."]}, "run_times": {"this_property": ["r²SCAN single point with band energies, 3 runs (6 atoms, 486 k-points): from 11 s (bands at 98 k-points) to 26 s (bands at 320 k-points) on 4 vCPUs (AMD EPYC), summing to 53 s.", "BoltzTraP2, band interpolation and Boltzmann transport, 2 runs (6 atoms, 6 bands): 7 s (216 irreducible k-points) and 8 s (98 irreducible k-points) on 4 vCPUs (AMD EPYC).", "Together these used 4.5 vCPU-minutes."]}}